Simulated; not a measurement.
{"formula": "LiPuOSe", "space_group": "P4/nmm", "property": "effective masses", "method": {"name": "r²SCAN without spin–orbit coupling or phonons, as the bare bands' conductivity masses, averaged over each edge's carriers at 300 K", "program": "The DFT code and BoltzTraP2 26.3.1"}, "notes": ["A carrier's mass is the harmonic mean over directions.", "The distance to the next band is the least at one k-point, among the states within 0.1 eV of the edge.", "The masses are averaged over magnetic domains.", "A density-of-states mass is that of one band with both spins which would hold as many carriers.", "The moments are held in their order, which a real crystal may have lost at 300 K. Another order, even of nearly the same energy, can halve or double a heavy mass.", "Values are capped at 50 mₑ. A heavier mass is only rough, and the interpolation's noise can make it far too light.", "The calculated cell is nearly 4 copies of a smaller one. That folds the bands, so the next band can be the same one, brought from another wavevector.", "In reality an actinide's 5f bands are much changed by spin–orbit coupling and by correlation, which are left out, so the figures for any edge that is made of them are only a rough guide.", "The remaining notes are on the crystal's structure and ground state.", "A partly filled 5f shell has several states in r²SCAN, and a calculation can end in one that is up to 0.1 eV per atom above the lowest, with another gap and another ranking of the magnetic orders.", "r²SCAN puts the filled 5f levels of plutonium too high and the empty ones too low, so the real gap may be much wider than r²SCAN's.", "r²SCAN can choose the wrong magnetic order, or give one to a crystal that really has none."], "caution": "Some of these results are doubtful; see the notes after them.", "structure": {"origin_choice": 2, "cell": {"a": 3.985, "c": 8.991}, "sites": [["Li", "2a", 0.75, 0.25, 0], ["Pu", "2c", 0.25, 0.25, 0.3654], ["O", "2b", 0.75, 0.25, 0.5], ["Se", "2c", 0.25, 0.25, 0.8248]], "relaxed_in": "r²SCAN", "starting_structure": "a calculated one from the Alexandria database"}, "values": {"electron_mass_mₑ": 3.8, "electron_masses_by_direction_mₑ": {"in the ab plane": 2.6, "along c": "over 50"}, "electron_density_of_states_mass_mₑ": 3.5, "effective_density_of_conduction_states_at_300_K_per_cm3": 1.7e+20, "distance_to_the_next_conduction_band_of_its_spin_eV": 0.0, "distance_to_the_conduction_bottom_of_the_other_spin_eV": 1.3, "hole_mass_mₑ": 9.0, "hole_masses_by_direction_mₑ": {"in the ab plane": 9.1, "along c": 8.7}, "hole_density_of_states_mass_mₑ": 7.9, "effective_density_of_valence_states_at_300_K_per_cm3": 5.5e+20, "distance_to_the_next_valence_band_of_its_spin_eV": 0.0, "distance_to_the_valence_top_of_the_other_spin_eV": 2.02}, "ground_state": {"method": "r²SCAN", "program": "dft", "energy_above_hull_meV_per_atom": 2, "magnetic_order": "ferromagnetic", "kind_of_order_is_decided_in_this_method": false}, "notes_on_the_results": {"notes": ["Electrons: 2.57 mₑ in the ab plane and 50 along c, with a harmonic mean of 3.76. Their density-of-states mass, that of one band with both spins which would hold as many carriers as all their valleys do, is 3.52 mₑ. At the edge's own wavevector, the next band of its spin lies 0.05 eV higher. Among the states within 0.1 eV of the edge, that vertical distance falls to zero. The other spin's edge lies about 1.30 eV higher.", "The gap of these bands, 0.13 eV, is well under HSE06's, 2.22, so their edges may be other states than the real ones, or have other shapes.", "The remaining notes are on the crystal's structure and ground state.", "The ground state's moments on plutonium are the spins alone, without the orbital moments that spin–orbit coupling brings. The real moments on plutonium, and their order, may be quite different, or they may vanish.", "The magnetic order is undecided, since an order that lay near or below parallel spins in rougher runs has no final run on this structure.", "The ground state's band edges weren't searched for again with spin–orbit coupling, so its gap with that may be too wide."], "on_the_method": {"known_error": "We have no test on magnets or on bands as narrow as its electrons' and holes', whose masses depend strongly on the functional, and whose real carriers often hop as small polarons."}}, "run_times": {"this_property": ["r²SCAN single point with band energies, 8 runs (32 atoms, 64 k-points, spin-polarised): from 1.8 min (bands at 1 k-point) to 16 min (bands at 160 k-points) on 16 vCPUs, summing to 70 min.", "BoltzTraP2, band interpolation and Boltzmann transport (32 atoms, 22 bands, 336 irreducible k-points): 4 s on 4 vCPUs (AMD EPYC).", "Together these used 19 vCPU-hours."]}}